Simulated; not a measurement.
{"formula": "Ba2MgSbAs", "space_group": "Cmc2_1", "property": "Seebeck coefficient against doping and temperature", "of": {"carriers": "electrons"}, "method": {"name": "Boltzmann equation at a constant relaxation time, on r²SCAN's bands with spin–orbit coupling and without rVV10", "program": "The DFT code and BoltzTraP2 26.3.1", "known_error": "In our only tests with gaps over 1 eV in r²SCAN, on three oxides and TiCoSb, whose gaps reach 2.2 eV, it fell short of all 14 measured coefficients, typically by a third. Our checks add no k-points between the lines that a note describes, so a value can occasionally be off by several times what they show, above all where many bands cross near an edge, as in a supercell."}, "notes": ["Each mass is that of one parabolic band with as many electrons and the same conductivity or Seebeck coefficient.", "The values without an axis are for grains of all orientations side by side.", "While one sign of carrier conducts, the coefficient depends on how the relaxation time changes with energy, and not on its length. The second set of values has scattering in proportion to the density of states, which in doped crystals missed measurements by more, nearly always falling short, and sometimes had the wrong sign.", "Doping only moves the Fermi level in the static crystal's bands, which is crude at 10²¹ per cm³. Phonon drag and polarons are left out, and whether the crystal can be so doped or so heated isn't calculated.", "The remaining notes are on the crystal's structure and ground state.", "Without spin–orbit coupling, a narrow gap in r²SCAN+rVV10 of a compound of Sb, Te, Hg or Tl can be too wide as well as too narrow.", "With spin–orbit coupling a gap in r²SCAN+rVV10 is usually too narrow, so it needn't be nearer the real one than the gap without."], "structure": {"cell": {"a": 4.781, "b": 18.314, "c": 7.948}, "sites": [["Ba", "4a", 0, 0.0312, 0], ["Ba", "4a", 0, 0.1958, 0.2936], ["Mg", "4a", 0, 0.4087, 0.1375], ["Sb", "4a", 0, 0.1695, 0.723], ["As", "4a", 0, 0.4449, 0.7957]], "relaxed_in": "r²SCAN+rVV10", "starting_structure": "a calculated one from the Open Quantum Materials Database"}, "values": {"net_doping_per_cm3": [1e+18, 1e+19, 1e+20, 1e+21], "seebeck_coefficient_microvolt_per_K": {"300 K": [-398, -208, -67, -34], "600 K": [-493, -298, -132, -63], "900 K": [-556, -367, -192, -87]}, "seebeck_coefficient_with_scattering_by_density_of_states_microvolt_per_K": {"300 K": [-349, -163, -35, -10], "600 K": [-435, -240, -70, -8], "900 K": [-482, -289, -107, -7]}, "seebeck_coefficient_by_axis_microvolt_per_K": {"a": {"300 K": [-398, -208, -67, -32], "600 K": [-493, -298, -130, -58], "900 K": [-554, -363, -186, -77]}, "b": {"300 K": [-395, -205, -65, null], "600 K": [-490, -295, -128, null], "900 K": [-545, -362, -186, -88]}, "c": {"300 K": [-398, -208, -67, -41], "600 K": [-497, -303, -140, -76], "900 K": [-569, -383, -212, -107]}}, "conductivity_over_relaxation_time_1e18_per_ohm_m_s": {"300 K": [0.069, 0.68, 6.2, 41], "600 K": [0.064, 0.63, 5.8, 39], "900 K": [0.058, 0.57, 5.3, 37]}, "conductivity_over_relaxation_time_by_axis_1e18_per_ohm_m_s": {"a": {"300 K": [0.13, 1.3, 12, 71], "600 K": [0.12, 1.2, 11, 68], "900 K": [0.11, 1.1, 10, 64]}, "b": {"300 K": [0.033, 0.32, 2.8, 16], "600 K": [0.03, 0.29, 2.6, 16], "900 K": [0.027, 0.26, 2.4, 15]}, "c": {"300 K": [0.042, 0.42, 3.8, 35], "600 K": [0.04, 0.39, 3.7, 33], "900 K": [0.038, 0.37, 3.5, 32]}}, "undoped_seebeck_coefficient_microvolt_per_K": {"600 K": -250, "900 K": -225}, "undoped_seebeck_coefficient_with_scattering_by_density_of_states_microvolt_per_K": {"600 K": -522, "900 K": -423}, "undoped_seebeck_coefficient_by_axis_microvolt_per_K": {"a": {"600 K": -386, "900 K": -327}, "b": {"600 K": null, "900 K": -4}, "c": {"600 K": -165, "900 K": -153}}, "undoped_conductivity_over_relaxation_time_1e18_per_ohm_m_s": {"600 K": 0.00014, "900 K": 0.0081}, "undoped_conductivity_over_relaxation_time_by_axis_1e18_per_ohm_m_s": {"a": {"600 K": 0.00025, "900 K": 0.014}, "b": {"600 K": 8.5e-05, "900 K": 0.0046}, "c": {"600 K": 9.3e-05, "900 K": 0.0056}}, "undoped_carriers_of_each_sign_per_cm3": {"600 K": 1400000000000000.0, "900 K": 9.3e+16}, "fermi_level_above_the_conduction_band_bottom_eV": {"300 K": [-0.05, 0.02, 0.15, 0.45], "600 K": [-0.17, -0.04, 0.13, 0.44], "900 K": [-0.3, -0.12, 0.09, 0.42]}, "conductivity_mass_in_electron_masses": {"300 K": [0.41, 0.41, 0.46, 0.69], "600 K": [0.44, 0.44, 0.49, 0.72], "900 K": [0.49, 0.49, 0.53, 0.76]}, "seebeck_mass_in_electron_masses": {"300 K": [0.47, 0.48, 0.49, 1.1], "600 K": [0.5, 0.5, 0.55, 1.1], "900 K": [0.57, 0.58, 0.64, 1.0]}, "highest_power_factor_over_relaxation_time_1e10_W_per_m_K2_s": {"300 K": 5.5, "600 K": 17, "900 K": 29}, "doping_at_that_power_factor_per_cm3": {"300 K": 7e+20, "600 K": 7e+20, "900 K": 7e+20}, "seebeck_coefficient_at_that_power_factor_microvolt_per_K": {"300 K": -43, "600 K": -73, "900 K": -102}, "with_a_coefficient_of_at_least_100_microvolt_per_K": {"highest_power_factor_over_relaxation_time_1e10_W_per_m_K2_s": {"300 K": 3.4, "600 K": 11}, "doping_at_that_power_factor_per_cm3": {"300 K": 3e+19, "600 K": 2e+20}, "seebeck_coefficient_at_that_power_factor_microvolt_per_K": {"300 K": -134, "600 K": -100}}, "gap_of_these_bands_eV": 1.04}, "ground_state": {"method": "r²SCAN+rVV10", "program": "dft", "energy_above_hull_meV_per_atom": 30, "magnetic_order": "none"}, "notes_on_the_results": {"notes": ["The bands have a gap of 1.04 eV, against a gap of 1.15 eV without spin–orbit coupling.", "Within 0.3 eV of their bottom, the conduction bands have minima at the zone-boundary point k = (0, 1, 0) (one valley). Here k is in the reciprocal axes of the conventional cell. Valleys with a barrier of under 15 meV between them count as one. Where two bands cross, the interpolation can make the crossing look like a valley.", "The sums count the calculated bands' states within 1.2 eV of the band edges, with BoltzTraP2's limit on the Fermi function's argument (fd._FD_XMAX) set to 60. For the second set, our script finds the mean squared velocity at each energy in bins of 0.005 meV, on up to eight randomly shifted k-meshes.", "BoltzTraP2 interpolated the bands from 308 k-points that symmetry leaves distinct, and misses further points near the edges by about 1 meV. The crystal's lattice planes lie up to 9.2 Å apart, so each k-point near a band edge was put on a line of 16 across the zone, at right angles to those planes. As a check, the sums were repeated with lines of half as many, and with a Fourier series that is smoother from one line to the next, each time with other random shifts. That changes the given tables of Seebeck coefficients and conductivities by 5% or less, with a coefficient's size taken as at least 86 μV/K and at most 500. Any that it changes by over 5%, or doesn't give, is null, as is an axis's coefficient wherever its conductivity is. So is any mass or power factor that rests on one, or itself changes by over 10%, or whose best doping isn't settled.", "The undoped values hang on the gap, and the coefficient above all on the assumption that electrons and holes have the same relaxation time. At 600 and 900 K they hold only for a perfect crystal, since a real one's defects can outnumber so few carriers. At 300 K so few carriers cross the gap that they aren't given.", "The highest power factor is sought among the dopings of 10¹⁷ to 10²¹ per cm³ that give the coefficient the carriers' own sign, and leave the Fermi level within 0.5 eV of the gap. At 300 and 600 K its coefficient is under 100 μV/K in size, so the carriers' own conduction of heat would leave a poor thermoelectric."]}, "run_times": {"this_property": ["r²SCAN single point, 2 runs (10 atoms): 14 s (36 k-points) and 31 s (144 k-points) on 4 vCPUs (AMD EPYC).", "r²SCAN single point with band energies (10 atoms, 36 k-points, bands at 62 k-points): 15 s on 16 vCPUs (AMD EPYC).", "r²SCAN single point with band energies, 3 runs (10 atoms, 36 k-points): from 14 s (bands at 8 k-points) to 22 s (bands at 17 k-points) on 4 vCPUs (AMD EPYC), summing to 51 s.", "r²SCAN+SOC single point with band energies, 3 runs (10 atoms, 36 k-points): from 17 s (bands at 34 k-points) to 41 s (bands at 30 k-points) on 16 vCPUs, summing to 87 s.", "r²SCAN+SOC single point with band energies (10 atoms, 36 k-points, bands at 204 k-points): 3.0 min on 16 vCPUs (Intel Xeon).", "BoltzTraP2, band interpolation and Boltzmann transport, 3 runs (10 atoms, 22 bands): from 12 s to 18 s (both of those: 308 irreducible k-points) on 4 vCPUs (Intel Xeon), summing to 47 s.", "BoltzTraP2, band interpolation and search for valleys (10 atoms, 22 bands, 110 irreducible k-points): 2 s on 4 vCPUs (AMD EPYC).", "Together these used 85 vCPU-minutes."]}}